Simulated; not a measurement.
{"formula": "TiCu2Au3", "space_group": "P4/mmm", "property": "optical response and colour of a metal", "method": {"name": "r²SCAN", "program": "dft", "known_error": "In our tests on 21 metals, its reflectance near 633 nm missed the measured one by 4 percentage points in the median, but by 19 to 28 in copper, TiN and AuAl₂, and in an earlier test by 38 in VN."}, "notes": ["The spectrum is that of independent particles, without local fields or spin–orbit coupling. The free electrons' damping isn't calculated, but taken as 0.1 eV. The transitions between bands are smeared by 0.1 eV, and their lifetimes, which would smooth peaks and dips, are left out.", "A reflectance is a flat surface's at normal incidence, and the colour is that of its mirror reflection in daylight. They and ε are means over polarisations. The film is free-standing and has that mean ε, and the sunlight is AM1.5G. The sphere is far smaller than the wavelength, and a value for a range is a mean over photon energy. The dip is the lowest clear local minimum from 390 to 750 nm, and its place is only rough.", "r²SCAN puts the filled d bands of Cu and Au too high, so any transitions from them begin too low, in a true metal by some tenths of an eV. These are the figures of the magnetic order that is given, and can change much with that order. The plasma energy and colour can be far off if the moments are false.", "The lowest plasmon is taken as the first energy at which ε₁ rises through zero with an ε₂ under 2, or under 5 if that zero is sharp.", "The remaining notes are on the crystal's structure and ground state.", "r²SCAN can give a metal moments that are too large, or that the real one lacks, and can choose the wrong order."], "caution": "The crystal's structure or ground state is in some doubt; see the notes after the results.", "structure": {"cell": {"a": 3.055, "c": 9.851}, "sites": [["Ti", "1a", 0, 0, 0], ["Cu", "2g", 0, 0, 0.344], ["Au", "1d", 0.5, 0.5, 0.5], ["Au", "2h", 0.5, 0.5, 0.1826]], "relaxed_in": "r²SCAN", "starting_structure": "a calculated one from the Alexandria database"}, "values": {"unscreened_plasma_energy_of_free_electrons_eV": 5.98, "least_unscreened_plasma_energy_over_polarisations_eV": 5.24, "polarisation_of_plasmon_and_onset": "across c", "lowest_plasmon_eV": null, "interband_onset_eV": null, "reflectance_percent": {"450 nm": 55, "550 nm": 56, "633 nm": 60, "650 nm": 62}, "permittivity_at_633_nm": {"ε1": -7.1, "ε2": 15}, "dip_in_reflectance": {"wavelength_nm": 460, "reflectance_percent": 54}, "interband_ε2": {"0.5 eV": 54, "0.75 eV": 55, "1 eV": 47, "1.25 eV": 28, "1.5 eV": 18, "2 eV": 14, "3 eV": 12, "5 eV": 6.3}, "plasmonic_quality_−ε1/ε2_at_633_nm": 0.48, "colour_CIELAB": {"L*": 80, "a*": 2, "b*": 1, "C*": 2}, "sunlight_absorbed_by_an_opaque_piece_percent": 32, "daylight_through_a_10_nm_film_percent": 28, "width_of_hyperbolic_range_eV": 0.0, "absorption_of_a_small_sphere_in_water_um2_per_um3": {"400 to 700 nm": 18, "700 to 1350 nm": 4.1}, "mean_interband_ε2_from_800_to_2500_nm": 40}, "ground_state": {"method": "r²SCAN", "program": "dft", "energy_above_hull_meV_per_atom": 64, "magnetic_order": "ferromagnetic", "kind_of_order_is_decided_in_this_method": false}, "notes_on_the_results": {"notes": ["The free electrons' plasma energy is 5.98 eV (6.3 across c and 5.2 along c). The plasmon is given for light polarised across c, where the crystal conducts best. That polarisation's ε₁ first rises through zero at 9.58 eV, but with an ε₂ of 2.5 that is too damped to count as a plasmon. With such a loss a zero counts only if its width is under a fifth of its energy, and this one's width is more than that energy. That polarisation has no plasmon up to 24 eV.", "For light polarised across c, the ε₂ of the transitions between bands is already over 1 at 0.3 eV, the lowest energy that is looked at, so no onset is given.", "At 633 nm, depending on the polarisation, it reflects 61% across c and 59% along c, a contrast of 2 points.", "The absorption of a small sphere of it in water has no strong, clear peak between 0.5 and 5 eV, but rises to 69 μm² per μm³ by 5 eV. The sphere's plasmon needs ε₁ near −3.5 and a small ε₂.", "From 4.74 eV to 6.51 eV, ε₁ is negative for one polarisation and positive for another. But to count as hyperbolic it has to be larger in size than ε₂ in both, and no such range is 0.05 eV wide. Within that stretch it comes nearest at 5.54 eV, where ε is −0.92 + 5.6i across c and 0.94 + 5.8i along c.", "The remaining notes are on the crystal's structure and ground state.", "The magnetic order is undecided, since the lowest states are too close to rank with confidence."]}, "run_times": {"this_property": ["r²SCAN single point with independent-particle optics (6 atoms, 1,024 k-points, 91 bands, k·p interpolation between the k-points, spin-polarised): 2.3 min on 4 vCPUs (AMD EPYC)."]}}